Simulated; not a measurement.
{"formula": "FeGa3", "space_group": "P4_2/mnm", "property": "the band gap in LAK, TASK, mTASK or HLE17, semilocal stand-ins for a hybrid", "method": {"name": "a meta-GGA made for gaps, starting from the crystal as relaxed in r²SCAN", "program": "VASP 6.6.1", "settings": {"functional": "mTASK"}, "run_in": "mTASK", "in_general": "Each meta-GGA is self-consistent on the ground state's structure and magnetic order, without spin–orbit coupling. In our tests against measured gaps, mean errors for s–p semiconductors and wide-gap insulators were: TASK +0.1 and −0.5 eV, mTASK +0.4 and +0.5, LAK −0.2 and −2.4, HLE17 −0.3 and −1.7, and r²SCAN −0.6 and −2.5. All were low for oxides with empty d shells, and TASK averaged −0.7 in oxides and fluorides. VASP gives the levels, and our own scripts find the band edges. Any check in GPAW calls Libxc through a wrapper of our own for LAK and HLE17, and makes some of its PAW files afresh."}, "structure": {"cell": {"a": 6.185, "c": 6.495}, "sites": [["Fe", "4f", 0.157, 0.157, 0], ["Ga", "4c", 0, 0.5, 0], ["Ga", "8j", 0.3447, 0.3447, 0.2637]], "relaxed_in": "r²SCAN", "starting_structure": "a measured one from the Crystallography Open Database"}, "values": {"band_gap_in_mTASK_in_eV": 0.73, "excess_of_the_least_direct_gap_over_the_band_gap_in_mTASK_in_eV": 0.34}, "notes_on_the_results": {"notes": ["Band gap in mTASK, by VASP, on the structure that r²SCAN gave: 0.73 eV, indirect, from A to a point near k = (0, 0, 0.4). The least direct gap is 1.07 eV, at a point near k = (0.25, 0.25, 0.25). Here k is in the reciprocal axes of the conventional cell.", "Band gap in r²SCAN itself, by our DFT code in the ground state: 0.61 eV, indirect, from A to a point near k = (0, 0, 0.39)."]}, "run_times": {"this_calculation": ["VASP, mTASK ground state and band-edge search (16 atoms, 5×5×5 k-mesh): 17 min on 16 vCPUs (AMD EPYC)."]}}